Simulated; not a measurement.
{"formula": "AuPa(PO4)2", "space_group": "C2/m", "property": "refractive index and optical absorption", "method": {"name": "r²SCAN with spin–orbit coupling, by independent particles, with the shift that would give HSE06's gap without the coupling, and without excitons, local fields or phonons", "program": "dft", "known_error": "In our tests it missed 15 measured gaps of compounds of Tl, Pb or Bi by 0.4 eV on average, mostly too low, and eight refractive indices were 4% too high."}, "notes": ["Each transition is smeared by 0.1 eV, which limits how well an onset is placed.", "The remaining notes are on the crystal's structure and ground state.", "Few compounds of Pa have been made, so a missing competing phase is likelier than usual.", "Where empty 5f levels set the gap, that in r²SCAN can be far narrower than a hybrid functional's, and we haven't tested it against measurement.", "With spin–orbit coupling a gap in r²SCAN is usually too narrow, so it needn't be nearer the real one than the gap without."], "caution": "Some of these results are doubtful; see the notes after them.", "values": {"refractive_index_at_long_wavelengths": 1.71, "electronic_permittivity": 2.93, "refractive_index_at_589_nm": 1.76, "refractive_index_at_589_nm_by_polarisation": {"along b": 1.73, "at 22° from a": 1.75, "at 37° from c": 1.8}, "birefringence_at_long_wavelengths": 0.043, "birefringence_at_589_nm": 0.069, "abbe_number": null, "onset_of_direct_absorption_at_1_per_μm_eV": 2.7, "onset_above_band_gap_eV": 0.05, "onset_of_direct_absorption_at_10_per_μm_eV": 5.26, "direct_absorption_at_589_nm_per_μm": 0, "efficiency_of_an_ideal_solar_cell_0.5_μm_thick_by_direct_absorption_percent": 7.8}, "structure": {"cell": {"a": 9.501, "b": 5.637, "c": 8.388, "beta": 105.58}, "sites": [["Au", "2a", 0, 0, 0], ["Pa", "2c", 0, 0, 0.5], ["P", "4i", 0.2925, 0, 0.2849], ["O", "4i", 0.1843, 0, 0.3948], ["O", "4i", 0.2168, 0, 0.1031], ["O", "8j", 0.1082, 0.2793, 0.666]], "relaxed_in": "r²SCAN", "starting_structure": "a calculated one from the Alexandria database"}, "ground_state": {"method": "r²SCAN", "program": "dft", "energy_above_hull_meV_per_atom": 17, "magnetic_order": "none"}, "notes_on_the_results": {"notes": ["Every transition is moved up by 1.40 eV, which without the coupling would make the least direct gap 3.06 eV, as in HSE06. The coupling narrows r²SCAN's least direct gap by 0.36 eV, to 1.30 eV, which the shift makes 2.70 eV. It narrows r²SCAN's band gap by 0.37 eV, and the same change turns the 3.02 eV in HSE06 into 2.64 eV.", "Some polarisation reaches 1 per μm at 2.70 eV, and at 3.13 eV all of them do, a spread of 0.43 eV. The first polarisation lies perpendicular to the ab plane and the last along b, 90° apart.", "Up to 10 eV, the mean ε₂, smoothed by 0.1 eV, has 5 peaks, of which the lowest in energy and the most prominent are 0.52 at 3.3 eV, 1.3 at 5.6 eV, 1.5 at 7.4 eV and 2.4 at 8.4 eV.", "The mean index rises by 0.0760 from 656 to 486 nm, for an Abbe number of 10.0, which doesn't count, since the crystal absorbs at or near those wavelengths.", "Sunlight (AM1.5G) offers 4.6 mA/cm² above the band gap of 2.64 eV, of which a film 500 nm thick on a mirror, with no reflection at its front, absorbs 3.6 by direct transitions. With only the radiative loss of a perfect absorber with that gap, a film's efficiency would be 7.8%. That is as uncertain as the absorption near the edge.", "Without the coupling, by the same functional and shift, absorption would reach 1 per μm at 3.08 eV, which is 0.06 eV above its band gap of 3.02 eV; the spread between polarisations would be 0.42 eV; the index at 589 nm would be 1.75; the Abbe number would be 19.9; a film's efficiency would be 3.4%.", "The shift exceeds the unshifted direct gap with the coupling, so the strength of the absorption near the edge is uncertain. r²SCAN misplaces the f levels of Pa, so the transitions from or to them are unreliable."]}, "run_times": {"this_property": ["r²SCAN single point (12 atoms, 48 k-points): 7 s on 4 vCPUs (AMD EPYC).", "HSE06 single point with band energies (12 atoms, 48 k-points, bands at 3 k-points): 46 s on 16 vCPUs (AMD EPYC).", "r²SCAN+SOC single point with band energies (12 atoms, 48 k-points, with a search for the band edges over many further k-points): 8 s on 16 vCPUs (AMD EPYC).", "r²SCAN+SOC single point with independent-particle optics (12 atoms, 75 k-points, 2,025-point k-mesh for the optics, 112 empty bands): 78 min on 16 vCPUs (AMD EPYC).", "r²SCAN single point with independent-particle optics (12 atoms, 75 k-points, 2,025-point k-mesh for the optics, 101 bands): 45 s on 16 vCPUs (AMD EPYC).", "r²SCAN single point with independent-particle optics (12 atoms, 75 k-points, 101 bands, k·p interpolation between the k-points): 36 s on 4 vCPUs (AMD EPYC).", "Together these used 21 vCPU-hours."]}}